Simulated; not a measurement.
{"formula": "SrMgPd2Ga4", "space_group": "R-3m", "property": "relaxed structure and formation energy", "method": {"name": "r²SCAN", "program": "dft", "known_error": "On alloys and other crystals with few anions or none in our tests, it missed measured formation enthalpies by 0.05 eV per atom and volumes by 1.5% on average. Its competing phases and elements may have used any of our builds. Put on one zero, their energies agreed within 0.13 meV per atom in nine of ten, but about one magnetic run in fifty ended in another state."}, "notes": ["A learned potential took the relaxation's first steps, and DFT finished it. No distortion of lower symmetry was looked for, except any that an order of spins or orbitals brings, so the crystal may be unstable against one.", "The hull is built from a list of measured and predicted phases of these elements, in the same method. Most of those were relaxed by a learned potential and then loosely by DFT, which in a few left the potential's cell as it was.", "In our tests the cohesive energies of 22 transition metals missed by 0.4 eV per atom on average, and a compound carries its elements' errors in proportion.", "The states at the Fermi level are averaged over about 0.1 eV.", "A label such as Ga1 counts that element's sites, in the structure's order.", "Our list of phases has no other structure of this formula, so none was compared."], "structure": {"cell": {"a": 4.324, "c": 29.244}, "sites": [["Sr", "3a", 0, 0, 0], ["Mg", "3b", 0, 0, 0.5], ["Pd", "6c", 0, 0, 0.221], ["Ga", "6c", 0, 0, 0.1191], ["Ga", "6c", 0, 0, 0.4046]], "relaxed_in": "r²SCAN", "before_relaxation": {"source": "a calculated one from the Alexandria database", "space_group": "R-3m", "cell": {"a": 4.384, "c": 28.947}, "sites": [["Sr", "3a", 0, 0, 0], ["Mg", "3b", 0, 0, 0.5], ["Pd", "6c", 0, 0, 0.2224], ["Ga", "6c", 0, 0, 0.1197], ["Ga", "6c", 0, 0, 0.4032]]}}, "values": {"formation_energy_eV_per_atom": -0.53, "energy_above_hull_meV_per_atom": 104, "cohesive_energy_eV_per_atom": 3.41, "band_gap_eV": 0.0, "states_at_fermi_level_per_eV_per_atom": 0.36, "unenhanced_sommerfeld_coefficient_mJ_per_K2_per_mol_of_atoms": 0.85, "density_g_per_cm3": 6.35, "volume_Å3_per_atom": 19.73, "magnetic_order": "none", "dimensions_of_bonding": 3, "is_polar": false, "nearest_neighbours_Å": {"Pd–Ga": 2.5, "Mg–Ga": 2.79, "Sr–Ga": 3.25}, "neighbours": {"Sr": "8 Ga (6 at 3.25 and 2 at 3.48 Å)", "Mg": "8 Ga (2 at 2.79 and 6 at 2.86 Å) and 6 Pd at 2.96 Å", "Pd": "7 Ga (3 at 2.50, 3 at 2.77 and 1 at 2.98 Å) and 3 Mg at 2.96 Å", "Ga1": "4 Pd (3 at 2.50 and 1 at 2.98 Å), 3 Mg at 2.86 Å, 3 Ga at 2.86 Å and 1 Sr at 3.48 Å", "Ga2": "3 Pd at 2.77 Å, 1 Mg at 2.79 Å, 3 Ga at 2.86 Å and 3 Sr at 3.25 Å"}, "lowest_mixture_of_other_formulas": [{"formula": "SrPdGa3", "space_group": "Cmcm", "share_of_atoms": 0.625, "formation_energy_eV_per_atom": -0.659, "structure_is_from": "the Materials Project"}, {"formula": "MgPdGa", "space_group": "Pnma", "share_of_atoms": 0.375, "formation_energy_eV_per_atom": -0.594, "structure_is_by_analogy": true}], "energy_above_that_mixture_meV_per_atom": 104}, "notes_on_the_results": {"notes": ["The formation energy is relative to fcc Sr (ferromagnetic in r²SCAN, unlike the real metal; the moments lower that metal by about 8 meV per Sr atom), hcp Mg, fcc Pd (ferromagnetic in r²SCAN, unlike the real metal; the moments lower that metal by about 10 meV per Pd atom) and α-Ga.", "No lower state came from starting with parallel or opposed spins."]}, "run_times": {"relaxation_and_ground_state": ["The learned potential PET-MAD, first guess at the structure, which DFT may not use (8 atoms): 11 s on 4 vCPUs (AMD EPYC).", "r²SCAN single point, 6 runs (8 atoms): from 10 s (64 k-points, spin-polarised) to 26 s (722 k-points) on 4 vCPUs (Intel Xeon), summing to 1.8 min.", "r²SCAN single point, 4 runs (16 atoms, 128 k-points, spin-polarised, light settings): 4 to 14 s each on 16 vCPUs, summing to 38 s.", "r²SCAN relaxation, 2 runs (8 atoms, 5 steps): 7 s (338 k-points) and 7 s (722 k-points) on 16 vCPUs (AMD EPYC).", "r²SCAN single point with band energies (8 atoms, 392 k-points, bands at 156 k-points): 9 s on 16 vCPUs (AMD EPYC).", "Together these used 24 vCPU-minutes."]}}